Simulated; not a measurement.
{"formula": "CoIrPt", "space_group": "I4mm", "property": "magnetic ground state among collinear orders", "method": {"name": "r²SCAN", "program": "dft", "known_error": "On metals of V to Ni other than oxides and halides in our tests, it told rightly whether a magnet has a net moment or is an antiferromagnet in 82 of 96, made strong magnets' net moments 14% too large on average, and gave moments to 13 of 22 that have no magnetic order. Its competing phases and elements may have used any of our builds. Put on one zero, their energies agreed within 0.13 meV per atom in nine of ten, but about one magnetic run in fifty ended in another state."}, "notes": ["The moments are spins alone, and a site's is that within a sphere whose radius is about 0.4 of its atom's shortest bond.", "The values with spin–orbit coupling rest on a further run, with no atom moved and the spins started along c. All the others leave it out.", "r²SCAN puts the magnetic metals Cr, Fe and Co too low in energy beside many of their compounds, so one that has been made can seem unstable, most of all where that element is among its competing phases.", "Plain r²SCAN's moments in the antiferromagnetic metals that we tested were about right where the measured ones are large, but 1 to 2 μB too high where those are about 2 μB or less. Plain r²SCAN also gives moments, small or large, to many metals that have no magnetic order."], "caution": "Some of these results are doubtful; see the notes after them.", "structure": {"cell": {"a": 2.699, "c": 11.178}, "sites": [["Co", "2a", 0, 0, 0], ["Ir", "2a", 0, 0, 0.3465], ["Pt", "2a", 0, 0, 0.665]], "relaxed_in": "r²SCAN", "starting_structure": "a calculated one from the Alexandria database"}, "values": {"magnetic_order": "antiferromagnetic", "kind_of_order_is_decided_in_this_method": true, "net_moment_μB_per_formula_unit": 0.0, "site_moments_μB": {"Co": [2.1, -2.1], "Ir": [0.43, -0.43], "Pt": [0.18, -0.18]}, "with_spin_orbit": {"sizes_of_spin_moments_μB": {"Co": 2.07, "Ir": 0.41, "Pt": 0.17}}, "without_it_on_the_same_k_points": {"sizes_of_spin_moments_μB": {"Co": 2.09, "Ir": 0.49, "Pt": 0.14}}, "list_of_orders": [{"order": "the ground state's order (spins opposed in none of the Co–Co pairs at 2.71 Å and all at 5.90 Å)", "energy_meV_per_magnetic_atom": -12.9}, {"order": "spins opposed in none of the Co–Co pairs at 2.71 Å and half at 5.90 Å", "energy_meV_per_magnetic_atom": -6.0}, {"order": "parallel spins", "energy_meV_per_magnetic_atom": 0}, {"order": "spins opposed in half of the Co–Co pairs at 2.71 Å and 3/4 at 5.90 Å", "energy_meV_per_magnetic_atom": 86}, {"order": "spins opposed in all of the Co–Co pairs at 2.71 Å and half at 5.90 Å", "energy_meV_per_magnetic_atom": 183}]}, "ground_state": {"method": "r²SCAN", "program": "dft", "energy_above_hull_meV_per_atom": 103}, "notes_on_the_results": {"notes": ["By their coarse meshes of k-points, the list's energies can be several meV off.", "Spins are parallel out to 5.40 Å, and opposed in all of the Co–Co pairs at 5.91 Å and in none at 6.03 Å. The spins form alternating (001) layers, 5.6 Å apart.", "This is the lowest state found from nine collinear starts. The list's distances and energies, per Co, are from rougher runs with fewer k-points, on the structure relaxed from parallel spins. With the two compared states relaxed and with the full k-points, this state lies 14.6 meV per Co below parallel spins. The list leaves out further states, from +97 up."]}}